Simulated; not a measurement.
{"formula": "CsLiBeCl4", "space_group": "P2_1/m", "property": "orbital make-up of the electronic states", "method": {"name": "r²SCAN+rVV10, with Löwdin's projections of the states", "program": "our DFT code", "known_error": "In our tests on 61 crystals, our DFT code and VASP agreed within 0.05 eV on a centre and 1 point on a share nine times in ten, but another choice of orbitals often changes a share by 10 to 60% of itself, and typically moves a centre by 0.1 eV, or by 0.3 for an early metal's d and 0.7 for a metal's p."}, "notes": ["Our DFT code projects the states on free atoms' orbitals, made orthogonal by Löwdin's method, and our own script averages over energy, so counts and shares are approximate.", "A shell's centre is the mean energy of the middle 80% of its filled states, over all its element's atoms, and its marks are the means around their 10% and 90% points. Its count includes its share of the bonds, so a formally empty shell has one too.", "Energies are from the valence-band top, and states are counted down to −17 eV. A shell may have gaps between its marks, so its centre is a mean and needn't be a level. Weight in a distant band can pull a mark far out, and the centre too.", "The shares of the highest filled and the lowest empty state are means over any states that are degenerate with them. Those within 0.3 eV can differ, since a flatter band nearby can outweigh that state.", "The empty d shell of Cs isn't projected on, so the other atoms' shares take in part of that weight.", "These states are calculated without spin–orbit coupling, which would split Cs 5p.", "The remaining notes are on the crystal's structure and ground state.", "The gap of a halide in r²SCAN+rVV10 is typically 25 to 35% too narrow, by our tests."], "caution": "Some of these results are doubtful; see the notes after them.", "structure": {"cell": {"a": 5.661, "b": 6.898, "c": 9.062, "beta": 106.63}, "sites": [["Cs", "2e", 0.2375, 0.25, 0.382], ["Li", "2e", 0.6246, 0.25, 0.9971], ["Be", "2e", 0.1302, 0.25, 0.7959], ["Cl", "2e", 0.0371, 0.25, 0.992], ["Cl", "2e", 0.842, 0.25, 0.6076], ["Cl", "4f", 0.355, 0.014, 0.7967]], "relaxed_in": "r²SCAN+rVV10", "starting_structure": "a calculated one from the Alexandria database"}, "values": {"filled_shells": {"Cs 5p": {"electrons_per_atom": 6.0, "centre_eV": -6.32, "lower_mark_eV": -6.5, "upper_mark_eV": -5.8}, "Cl 3p": {"electrons_per_atom": 5.5, "centre_eV": -1.76, "lower_mark_eV": -3.5, "upper_mark_eV": -0.8}}, "shares_within_0.3_eV_of_the_valence_band_top_percent": {"Cl 3p": 99, "the rest": 1}, "shares_within_0.3_eV_of_the_conduction_band_bottom_percent": {"Cl 3p": 2, "the rest": 98}, "shares_of_the_highest_filled_state_percent": {"Cl 3p": 100}, "shares_of_the_lowest_empty_state_percent": {"the rest": 100}}, "ground_state": {"method": "r²SCAN+rVV10", "program": "our DFT code", "energy_above_hull_meV_per_atom": 18, "magnetic_order": "none"}, "notes_on_the_results": {"notes": ["The highest energy at which Cs 5p holds most of the states is −6.15 eV, and the next band begins 1.85 eV above that.", "The rest of the states lies in shells that aren't named, such as most elements' outer s, or in no orbital, as between the atoms. At the conduction-band bottom it is so large that the named shells are a poor description. Most metals' empty p shells aren't projected on, so their neighbours' counts and shares take in part of that weight."]}, "run_times": {"this_property": ["Our DFT code, r²SCAN+rVV10 single point with density of states (14 atoms, 60 k-points, 560-point k-mesh for the density of states): 22 s on 16 vCPUs (AMD EPYC)."]}}